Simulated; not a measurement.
{"formula": "Mg2AgAu5", "space_group": "Pbam", "property": "band gap", "method": {"name": "HSE06, without phonons or spin–orbit coupling", "program": "dft", "known_error": "In our tests HSE06 closed several narrow gaps, of up to 0.3 eV, and an optical one of 0.75 eV. A zero can also be false where the real crystal has a lower symmetry."}, "values": {"band_gap_eV": 0.0, "band_gap_with_spin_orbit_eV": null}, "structure": {"cell": {"a": 5.767, "b": 11.565, "c": 4.152}, "sites": [["Mg", "4g", 0.2379, 0.3709, 0], ["Ag", "2b", 0, 0, 0.5], ["Au", "2d", 0, 0.5, 0.5], ["Au", "4g", 0.2388, 0.1208, 0], ["Au", "4h", 0.0084, 0.7507, 0.5]], "relaxed_in": "r²SCAN", "starting_structure": "a calculated one from the Alexandria database"}, "ground_state": {"method": "r²SCAN", "program": "dft", "energy_above_hull_meV_per_atom": 16, "band_gap_eV": 0.0, "band_gap_with_spin_orbit_eV": 0.0, "magnetic_order": "none"}, "notes_on_the_results": {"notes": ["HSE06 with spin–orbit coupling wasn't run, since so plain a metal would have no gap with it either."]}, "run_times": {"this_property": ["HSE06 single point with band energies (16 atoms, 64 k-points, bands at 7 k-points): 54 s on 16 vCPUs (AMD EPYC)."]}}